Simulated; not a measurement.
{"formula": "KNa2TlF6", "space_group": "R3", "property": "refractive index and optical absorption", "method": {"name": "r²SCAN by independent particles, moved to HSE06's gap, without excitons, local fields, phonons or spin–orbit coupling", "program": "dft", "known_error": "In our tests on 54 crystals with direct gaps over 1.2 eV, it missed the refractive index measured below the gap by 3% on average, while Abbe numbers were about a quarter too high, and absorption near the edge was often only half the measured."}, "notes": ["If p, d or f levels of Tl form a band edge, spin–orbit coupling mixes them, which can brighten a weak or forbidden transition, though not one that parity forbids, and can shrink the spread between polarisations.", "The onsets rest on HSE06's gap, which is too narrow in such halides, and leave out excitons, which lower a real edge and so take back part of that error. In our tests on five, that gap lay from 1.5 eV under the measured edge of absorption to 0.3 above it.", "The remaining notes are on the crystal's structure and ground state.", "The gap of a halide in r²SCAN is typically 25 to 35% too narrow, by our tests."], "values": {"refractive_index_at_long_wavelengths": 1.45, "electronic_permittivity": 2.1, "refractive_index_at_589_nm": 1.46, "birefringence_at_long_wavelengths": 0.007, "birefringence_at_589_nm": 0.008, "abbe_number": 50, "onset_of_direct_absorption_at_1_per_μm_eV": 5.85, "onset_above_band_gap_eV": 0.39, "onset_of_direct_absorption_at_10_per_μm_eV": 6.23, "direct_absorption_at_589_nm_per_μm": 0, "efficiency_of_an_ideal_solar_cell_0.5_μm_thick_by_direct_absorption_percent": 0.0}, "structure": {"cell": {"a": 5.904, "c": 15.696}, "sites": [["K", "3a", 0, 0, 0], ["Na", "3a", 0, 0, 0.2131], ["Na", "3a", 0, 0, 0.7228], ["Tl", "3a", 0, 0, 0.5187], ["F", "9b", 0.0121, 0.3319, 0.123], ["F", "9b", 0.0894, 0.7214, 0.2792]], "relaxed_in": "r²SCAN", "starting_structure": "a calculated one from the Alexandria database"}, "ground_state": {"method": "r²SCAN", "program": "dft", "energy_above_hull_meV_per_atom": 24, "magnetic_order": "none"}, "notes_on_the_results": {"notes": ["Every transition is moved up by 1.30 eV, which makes the least direct gap 5.50 eV, as in HSE06. The band gap in HSE06 is 5.46 eV, and without phonons nothing is absorbed between the two.", "The transition across r²SCAN's least direct gap, at Γ, is weak: its Kane energy 2|p|²/m is 0.07 eV, as a mean over polarisations (0.10 across c and 0.00 along c). That is summed over the 2 transitions within about 0.03 eV of the lowest. The first transition at that point whose mean Kane energy is 1 eV or more lies 0.47 eV higher.", "Direct absorption that is under 1 per μm, but can still matter in a thick piece, begins at the least direct gap of 5.50 eV.", "Some polarisation reaches 1 per μm at 5.83 eV, and at 5.93 eV all of them do, a spread of 0.10 eV. By axis, it is first reached at 5.83 eV across c and 5.93 eV along c.", "Up to 13 eV, the mean ε₂, smoothed by 0.1 eV, has peaks of 1.7 at 7.1 eV, 3.1 at 8.2 eV, 1.1 at 10.6 eV and 1.3 at 12.3 eV."]}, "run_times": {"this_property": ["HSE06 single point with band energies (10 atoms, 50 k-points, bands at 3 k-points): 20 s on 16 vCPUs (Intel Xeon).", "r²SCAN single point with independent-particle optics (10 atoms, 5×5×5 k-mesh, 75 bands, k·p interpolation between the k-points): 33 s on 4 vCPUs (Intel Xeon).", "r²SCAN single point with independent-particle optics (10 atoms, 5×5×5 k-mesh, 1 k-point for the optics, 19 empty bands): 16 s on 4 vCPUs (Intel Xeon).", "Together these used 8.6 vCPU-minutes."]}}